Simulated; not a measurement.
{"formula": "Ca3CuIrO6", "space_group": "C2/c", "property": "vacancy", "of": {"defect": "O vacancy", "site": ["O", "8f", 0.0541, 0.3482, 0.0426], "charge": 0}, "method": {"name": "r²SCAN supercell, relaxed in a fixed cell", "program": "dft", "known_error": "In 25 pure metals the vacancy's energy was 0.3 eV from the measured one on average and up to 1.1 eV off, and O's in twelve oxides 0.8 eV and up to 1.9; no alloy or metallic compound was checked, and of magnetic compounds only two oxides, whose O vacancies were 0.3 and 0.9 eV too high."}, "notes": ["It is in an antiferromagnetic supercell of 88 atoms that repeats every 11.1 Å.", "In the compound the chemical potential of O is at most its element's, and wherever it is lower, the vacancy costs less by as much.", "Only the neutral defect was calculated, though in a crystal with a gap a charged one may cost less.", "An element's sites are numbered in the order in which the structure lists them.", "The values leave out spin–orbit coupling.", "The remaining notes are on the crystal's structure and ground state.", "r²SCAN binds monovalent Cu in oxides too weakly against divalent Cu and the metal, by about 0.1 eV for each Cu atom in our test against measurement. So it makes Cu₂O unstable against CuO and Cu, though the real one is stable.", "The ground state's two gaps alone don't show whether spin–orbit coupling has inverted the bands.", "With spin–orbit coupling a gap in r²SCAN is usually too narrow, unless the bands are inverted, so it needn't be nearer the real one than the gap without.", "The magnetic orders were compared without spin–orbit coupling, which is strong on Ir, and can change which is lowest.", "r²SCAN can choose the wrong magnetic order, or give one to a crystal that really has none."], "caution": "The crystal's structure or ground state is in some doubt; see the notes after the results.", "structure": {"cell": {"a": 8.982, "b": 9.308, "c": 6.458, "beta": 89.89}, "sites": [["Ca", "4e", 0, 0.0994, 0.25], ["Ca", "8f", 0.1887, 0.4228, 0.3775], ["Cu", "4e", 0, 0.6836, 0.25], ["Ir", "4c", 0.25, 0.25, 0], ["O", "8f", 0.0541, 0.3482, 0.0426], ["O", "8f", 0.1428, 0.0685, 0.934], ["O", "8f", 0.2154, 0.3183, 0.7054]], "relaxed_in": "r²SCAN", "starting_structure": "a measured one from the Crystallography Open Database"}, "values": {"formation_energy_with_its_atom_put_in_its_element_eV": 3.24, "the_same_with_no_atom_moved_eV": 3.89, "element_as": "O₂ molecules", "change_of_net_moment_muB": 0.0}, "ground_state": {"method": "r²SCAN", "program": "dft", "energy_above_hull_meV_per_atom": 38, "magnetic_order": "antiferromagnetic"}, "notes_on_the_results": {"notes": ["Of the sites that DFT relaxed, the cheapest is O1.", "Relaxing moves the nearest atoms: 1 Cu by 0.03 Å inwards; 1 Ir by 0.10 Å inwards; 1 Ca by 0.08 Å outwards.", "The crystal's gap in r²SCAN is 0.32 eV, and the vacancy leaves no level deep in it, and no free electrons or holes. Its filled levels lie in the valence band or near it, so any electrons that it frees lie that low, which doesn't rule out a deep donor.", "A learned potential (PET-OMat) gave DFT its first guesses, and found no other low minimum by pushing the atoms around this vacancy. Also relaxed: another O1, 0.01 eV higher (its largest move is O's 0.20 Å); O3, 0.06 eV higher (its largest move is O's 0.20 Å and its highest filled level lies about 0.1 eV above the valence band); another O3, 0.08 eV higher (its largest move is O's 0.20 Å and its highest filled level lies about 0.1 eV above the valence band); O2 from its first guess, 0.63 eV higher; another O2, 0.75 eV higher; O2 from the undistorted crystal, 0.77 eV higher.", "The remaining notes are on the crystal's structure and ground state.", "Without a U, the gap in r²SCAN of a compound with moments on an open d shell can be several times too narrow."]}, "run_times": {"this_property": ["The learned potential PET-OMat, relaxations of a supercell with a vacancy (87 atoms, 6 defect positions): 2.8 min on 16 vCPUs (AMD EPYC).", "r²SCAN relaxation in a fixed cell, 10 runs (2×2×2 k-mesh, spin-polarised): from 90 s (88 atoms, 5 steps) to 3.7 min (87 atoms, 12 steps) on 16 vCPUs (AMD EPYC), summing to 24 min.", "r²SCAN single point, 23 runs (spin-polarised): from 17 s (22 atoms, 32 k-points) to 5.7 min (87 atoms, 36 k-points) on 16 vCPUs (AMD EPYC), summing to 44 min.", "Together these used 19 vCPU-hours.", "Its runs, timed or not, include those on the perfect crystal, but not any shared ones behind its element's energy."]}}